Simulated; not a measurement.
{"series": "Ions by the loss of Br from AsBrₙ, in the gas", "what_changes": "the number of Br ligands, n", "about": "These values are gathered from the members' own records, and the series may have further members that aren't given here. A pair of members is compared in the methods that have both. The methods disagree on it if two put it in opposite orders, each by more than any stated margin, and it's otherwise too close to tell if one is within that margin. Signs are counted likewise. A percentage is null where the mean size is within the margin. Agreement between methods doesn't show that they're right.", "quantities": [{"quantity": "the threshold at 0 K of dissociative attachment, with the electron on what is lost, in eV", "methods_and_checks": ["A threshold is the least energy that an electron has to bring for the parts at rest, with no barrier or resonance calculated, and a negative one means that the step gives out energy. Single points in PySCF, in a triple-zeta basis with diffuse functions (quadruple zeta for CCSD(T)), on ωB97X-D3(BJ) structures, with a shared spin–orbit shift and, unless the value is vertical, zero-point energy. A member may never have been made. Each ion has the lowest form that any start reached. Other isomers weren't searched for, and may lie lower. Thresholds of attachment aren't checked against measurements."], "members": [{"member": "e⁻ + AsBr → As + Br⁻", "ωB97M-V": -0.66, "PBE0-D3(BJ)": -0.52, "r²SCAN-D4": -0.51, "B2GP-PLYP-D3(BJ)": -0.64, "CCSD(T)": -0.81}, {"member": "e⁻ + AsBr2 → AsBr + Br⁻", "ωB97M-V": -0.71, "PBE0-D3(BJ)": -0.59, "r²SCAN-D4": -0.62, "B2GP-PLYP-D3(BJ)": -0.67, "CCSD(T)": -0.77}, {"member": "e⁻ + AsBr3 → AsBr2 + Br⁻", "ωB97M-V": -0.79, "PBE0-D3(BJ)": -0.69, "r²SCAN-D4": -0.74, "B2GP-PLYP-D3(BJ)": -0.71, "CCSD(T)": -0.78}], "agreement": {"margin": 0.05, "all methods": {"on_each_member's_sign": {"agree": 3, "disagree": 0}, "on_each_pair's_order": {"agree": 0, "disagree": 0, "too_close_to_tell": 3}}, "PBE0-D3(BJ) against ωB97M-V": {"on_each_member's_sign": {"agree": 3, "disagree": 0}, "on_each_pair's_order": {"agree": 2, "disagree": 0, "too_close_to_tell": 1}, "mean_difference": 0.12, "mean_absolute_difference_as_percent_of_the_mean_size": 16.7, "mean_absolute_difference_in_changes_between_members_as_percent_of_their_mean_size": 30.8}, "r²SCAN-D4 against ωB97M-V": {"on_each_member's_sign": {"agree": 3, "disagree": 0}, "on_each_pair's_order": {"agree": 2, "disagree": 0, "too_close_to_tell": 1}, "mean_difference": 0.0967, "mean_absolute_difference_as_percent_of_the_mean_size": 13.4, "mean_absolute_difference_in_changes_between_members_as_percent_of_their_mean_size": 76.9}, "B2GP-PLYP-D3(BJ) against ωB97M-V": {"on_each_member's_sign": {"agree": 3, "disagree": 0}, "on_each_pair's_order": {"agree": 1, "disagree": 0, "too_close_to_tell": 2}, "mean_difference": 0.0467, "mean_absolute_difference_as_percent_of_the_mean_size": 6.5, "mean_absolute_difference_in_changes_between_members_as_percent_of_their_mean_size": 46.2}, "CCSD(T) against ωB97M-V": {"on_each_member's_sign": {"agree": 3, "disagree": 0}, "on_each_pair's_order": {"agree": 0, "disagree": 0, "too_close_to_tell": 3}, "mean_difference": -0.0667, "mean_absolute_difference_as_percent_of_the_mean_size": 10.2, "mean_absolute_difference_in_changes_between_members_as_percent_of_their_mean_size": 123.1}}}, {"quantity": "the threshold at 0 K of dissociative ionisation, in eV", "methods_and_checks": ["A threshold is the least energy that an electron has to bring for the parts at rest, with no barrier or resonance calculated, and a negative one means that the step gives out energy. Single points in PySCF, in a triple-zeta basis with diffuse functions (quadruple zeta for CCSD(T)), on ωB97X-D3(BJ) structures, with a shared spin–orbit shift and, unless the value is vertical, zero-point energy. A member may never have been made. Each ion has the lowest form that any start reached. Other isomers weren't searched for, and may lie lower. The check that follows covers only the members that are marked as within it. On 16 measured thresholds of dissociative ionisation (of halomethanes, three hydrides and three carbonyls), ωB97M-V is off by a mean of 0.25 eV (2.1%), which passes the limit of 3% that was set beforehand, as do its trends."], "members": [{"member": "e⁻ + AsBr → As⁺ + Br + 2 e⁻", "note": "One determinant may give only part of the spin–orbit lowering of the free As⁺, so thresholds that produce it may be too high.", "ωB97M-V": 12.18, "PBE0-D3(BJ)": 12.56, "r²SCAN-D4": 12.78, "B2GP-PLYP-D3(BJ)": 12.27, "CCSD(T)": 12.25}, {"member": "e⁻ + AsBr2 → AsBr⁺ + Br + 2 e⁻", "ωB97M-V": 11.21, "PBE0-D3(BJ)": 11.45, "r²SCAN-D4": 11.53, "B2GP-PLYP-D3(BJ)": 11.26, "CCSD(T)": 11.23}, {"member": "e⁻ + AsBr3 → AsBr2⁺ + Br + 2 e⁻", "ωB97M-V": 10.85, "PBE0-D3(BJ)": 10.98, "r²SCAN-D4": 10.98, "B2GP-PLYP-D3(BJ)": 10.87, "CCSD(T)": 10.86}], "agreement": {"margin": 0.05, "all methods": {"on_each_member's_sign": {"agree": 3, "disagree": 0}, "on_each_pair's_order": {"agree": 3, "disagree": 0}}, "PBE0-D3(BJ) against ωB97M-V": {"on_each_member's_sign": {"agree": 3, "disagree": 0}, "on_each_pair's_order": {"agree": 3, "disagree": 0}, "mean_difference": 0.25, "mean_absolute_difference_as_percent_of_the_mean_size": 2.2, "mean_absolute_difference_in_changes_between_members_as_percent_of_their_mean_size": 18.8}, "r²SCAN-D4 against ωB97M-V": {"on_each_member's_sign": {"agree": 3, "disagree": 0}, "on_each_pair's_order": {"agree": 3, "disagree": 0}, "mean_difference": 0.35, "mean_absolute_difference_as_percent_of_the_mean_size": 3.1, "mean_absolute_difference_in_changes_between_members_as_percent_of_their_mean_size": 35.3}, "B2GP-PLYP-D3(BJ) against ωB97M-V": {"on_each_member's_sign": {"agree": 3, "disagree": 0}, "on_each_pair's_order": {"agree": 3, "disagree": 0}, "mean_difference": 0.0533, "mean_absolute_difference_as_percent_of_the_mean_size": 0.5, "mean_absolute_difference_in_changes_between_members_as_percent_of_their_mean_size": 5.3}, "CCSD(T) against ωB97M-V": {"on_each_member's_sign": {"agree": 3, "disagree": 0}, "on_each_pair's_order": {"agree": 3, "disagree": 0}, "mean_difference": 0.0333, "mean_absolute_difference_as_percent_of_the_mean_size": 0.3, "mean_absolute_difference_in_changes_between_members_as_percent_of_their_mean_size": 4.5}}}, {"quantity": "the threshold at 0 K of dissociative attachment, with the electron on what remains, in eV", "methods_and_checks": ["A threshold is the least energy that an electron has to bring for the parts at rest, with no barrier or resonance calculated, and a negative one means that the step gives out energy. Single points in PySCF, in a triple-zeta basis with diffuse functions (quadruple zeta for CCSD(T)), on ωB97X-D3(BJ) structures, with a shared spin–orbit shift and, unless the value is vertical, zero-point energy. A member may never have been made. Each ion has the lowest form that any start reached. Other isomers weren't searched for, and may lie lower. Thresholds of attachment aren't checked against measurements."], "members": [{"member": "e⁻ + AsBr → As⁻ + Br", "ωB97M-V": 1.77, "PBE0-D3(BJ)": 1.95, "r²SCAN-D4": 1.96, "B2GP-PLYP-D3(BJ)": 1.88, "CCSD(T)": 1.74}, {"member": "e⁻ + AsBr2 → AsBr⁻ + Br", "ωB97M-V": 1.12, "PBE0-D3(BJ)": 1.34, "r²SCAN-D4": 1.4, "B2GP-PLYP-D3(BJ)": 1.25, "CCSD(T)": 1.1}, {"member": "e⁻ + AsBr3 → AsBr2⁻ + Br", "note": "The methods disagree on the spin of AsBr2⁻: the triplet is lower in PBE0-D3(BJ) and r²SCAN-D4, by up to 0.12 eV. The relaxed AsBr2⁻ is taken as the singlet in every method.", "ωB97M-V": 0.53, "PBE0-D3(BJ)": 0.78, "r²SCAN-D4": 0.85, "B2GP-PLYP-D3(BJ)": 0.69, "CCSD(T)": 0.53}], "agreement": {"margin": 0.05, "all methods": {"on_each_member's_sign": {"agree": 3, "disagree": 0}, "on_each_pair's_order": {"agree": 3, "disagree": 0}}, "PBE0-D3(BJ) against ωB97M-V": {"on_each_member's_sign": {"agree": 3, "disagree": 0}, "on_each_pair's_order": {"agree": 3, "disagree": 0}, "mean_difference": 0.217, "mean_absolute_difference_as_percent_of_the_mean_size": 19.0, "mean_absolute_difference_in_changes_between_members_as_percent_of_their_mean_size": 5.6}, "r²SCAN-D4 against ωB97M-V": {"on_each_member's_sign": {"agree": 3, "disagree": 0}, "on_each_pair's_order": {"agree": 3, "disagree": 0}, "mean_difference": 0.263, "mean_absolute_difference_as_percent_of_the_mean_size": 23.1, "mean_absolute_difference_in_changes_between_members_as_percent_of_their_mean_size": 10.5}, "B2GP-PLYP-D3(BJ) against ωB97M-V": {"on_each_member's_sign": {"agree": 3, "disagree": 0}, "on_each_pair's_order": {"agree": 3, "disagree": 0}, "mean_difference": 0.133, "mean_absolute_difference_as_percent_of_the_mean_size": 11.7, "mean_absolute_difference_in_changes_between_members_as_percent_of_their_mean_size": 4.0}, "CCSD(T) against ωB97M-V": {"on_each_member's_sign": {"agree": 3, "disagree": 0}, "on_each_pair's_order": {"agree": 3, "disagree": 0}, "mean_difference": -0.0167, "mean_absolute_difference_as_percent_of_the_mean_size": 1.5, "mean_absolute_difference_in_changes_between_members_as_percent_of_their_mean_size": 2.4}}}]}